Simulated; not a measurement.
{"formula": "Rb3GaP2", "space_group": "Ibam", "property": "effective masses", "method": {"name": "r²SCAN+rVV10 without spin–orbit coupling or phonons, as the bare bands' conductivity masses, averaged over each edge's carriers at 300 K", "program": "The DFT code and BoltzTraP2 26.3.1", "known_error": "In our tests against HSE06 with spin–orbit coupling, r²SCAN's mean masses were 8% off for the electrons of 12 semiconductors and 13% off for the holes of nine, which were mostly too light."}, "notes": ["A carrier's mass is the harmonic mean over directions.", "The distance to the next band is the least at one k-point, among the states within 0.1 eV of the edge."], "caution": "The crystal's structure or ground state is in some doubt; see the notes after the results.", "structure": {"cell": {"a": 7.911, "b": 14.377, "c": 6.625}, "sites": [["Rb", "4a", 0, 0, 0.25], ["Rb", "8j", 0.2115, 0.323, 0], ["Ga", "4b", 0.5, 0, 0.25], ["P", "8j", 0.1685, 0.5864, 0]], "relaxed_in": "r²SCAN+rVV10", "starting_structure": "a calculated one from the Alexandria database"}, "values": {"electron_mass_mₑ": 0.21, "electron_masses_by_direction_mₑ": {"along a": 0.17, "along b": 0.22, "along c": 0.25}, "electron_density_of_states_mass_mₑ": 0.2, "effective_density_of_conduction_states_at_300_K_per_cm3": 2.2e+18, "conduction_bottom_at": "Γ", "distance_to_the_next_conduction_band_eV": 1.07, "hole_mass_mₑ": 1.3, "hole_masses_by_direction_mₑ": {"along a": 0.85, "along c": 0.99, "along b": 5.8}, "hole_density_of_states_mass_mₑ": 2.0, "effective_density_of_valence_states_at_300_K_per_cm3": 7e+19, "valence_top_at": "Γ", "distance_to_the_next_valence_band_eV": 0.09}, "ground_state": {"method": "r²SCAN+rVV10", "program": "dft", "energy_above_hull_meV_per_atom": 45, "magnetic_order": "none"}, "notes_on_the_results": {"notes": ["The remaining notes are on the crystal's structure and ground state.", "The crystal lies 45 meV per atom above another structure of this formula, one from the Materials Project in space group Pbca.", "At its size, the gap in r²SCAN+rVV10 is typically 20 to 40% too narrow, by our tests, and can be under half the real one."]}, "run_times": {"this_property": ["r²SCAN+rVV10 single point with band energies, 6 runs (12 atoms, 72 k-points): from 4 s (bands at 32 k-points) to 20 s (bands at 320 k-points) on 16 vCPUs, summing to 69 s.", "r²SCAN+rVV10 single point with band energies (12 atoms, 72 k-points, bands at 1 k-point): 6 s on 4 vCPUs (AMD EPYC).", "BoltzTraP2, band interpolation and Boltzmann transport (12 atoms, 5 bands, 551 irreducible k-points): 14 s on 4 vCPUs (AMD EPYC).", "Together these used 20 vCPU-minutes."]}}